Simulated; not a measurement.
{"formula": "Cs2Ca3(SO4)4", "space_group": "P2_1/c", "property": "surface energy and band edges", "of": {"face": "(1 1 0)", "terminations": ["O, with O at 0.13 Å, 2 Cs (out of Cs2Ca) at 0.34 Å and CsS at 1.42 Å beneath it as cut", "O, with O at 0.13 Å, Ca (out of Cs2Ca) at 0.34 Å and CsS at 1.42 Å beneath it as cut"]}, "method": {"name": "r²SCAN on a slab", "program": "dft"}, "notes": ["The cut isn't flat, but goes round some atoms.", "The slab's two sides differ, so its energy and stress are their means, and any pair of numbers is in the order of the terminations.", "The slab is bare and stoichiometric. A learned potential (PET-OMat) chose its cut and starting positions, from which r²SCAN relaxed it, with its middle held.", "The remaining notes are on the crystal's structure and ground state.", "The gap in r²SCAN is typically 20 to 30% too narrow, by our tests."], "caution": "Some of these results are doubtful; see the notes after them.", "values": {"mean_surface_energy_J_per_m2": null, "ionisation_energy_eV": null, "electron_affinity_eV": null}, "structure": {"cell": {"a": 9.939, "b": 9.372, "c": 9.903, "beta": 118.91}, "sites": [["Cs", "4e", 0.3377, 0.1671, 0.4394], ["Ca", "2a", 0, 0, 0], ["Ca", "4e", 0.2444, 0.6283, 0.2422], ["S", "4e", 0.0253, 0.6633, 0.8295], ["S", "4e", 0.393, 0.5603, 0.6467], ["O", "4e", 0.0086, 0.683, 0.3533], ["O", "4e", 0.0771, 0.6574, 0.7108], ["O", "4e", 0.124, 0.0906, 0.7301], ["O", "4e", 0.1408, 0.5968, 0.9736], ["O", "4e", 0.2661, 0.0447, 0.1006], ["O", "4e", 0.3783, 0.6725, 0.7436], ["O", "4e", 0.3867, 0.6253, 0.5079], ["O", "4e", 0.4579, 0.5116, 0.2592]], "relaxed_in": "r²SCAN", "starting_structure": "a measured one from the Crystallography Open Database", "slab": {"atoms": 100, "thickness_A": 12.8, "surface_cell": {"a": 9.9, "b": 13.77, "gamma": 68.3}}}, "ground_state": {"method": "r²SCAN", "program": "dft", "energy_above_hull_meV_per_atom": 12, "magnetic_order": "none"}, "notes_on_the_results": {"notes": ["More than 3.5 Å below the face, neighbouring atoms move 1.1 Å against each other as the slab relaxes, so it may no longer be a piece of this crystal. So its figures are unreliable, and none is given as a value.", "The cut breaks 12.6 Cs–O (3.04 to 3.85 Å) and 5.5 Ca–O (2.28 to 2.37 Å) bonds per nm², besides 5.5 Cs–O (3.93 to 4.03 Å) contacts, for the two new faces together."], "on_the_method": {"known_error": "None applies, since it gives no value."}}, "run_times": {"this_property": ["The learned potential PET-OMat, first guess at the structure, which DFT may not use (50 atoms): 13 s on 4 vCPUs (AMD EPYC).", "The learned potential PET-OMat, screening and relaxations of candidate slabs, 4 runs: from 3.8 min (at most 128 atoms, 1 face) to 28 min (at most 200 atoms, 9 faces) on 16 vCPUs, summing to 49 min.", "r²SCAN relaxation in a fixed cell, 5 runs (4 k-points, cell with vacuum): from 1.7 min (100 atoms, 8 steps) to 3.8 min (150 atoms, 11 steps) on 16 vCPUs (Intel Xeon), summing to 14 min.", "r²SCAN single point, 10 runs: from 8 s (50 atoms, 18 k-points) to 3.2 min (150 atoms, 6 k-points, cell with vacuum) on 16 vCPUs (Intel Xeon), summing to 12 min.", "r²SCAN single point with band energies, 3 runs: from 15 s (50 atoms, 12 k-points, bands at 1 k-point) to 4.6 min (150 atoms, 6 k-points, bands at 14 k-points, cell with vacuum) on 16 vCPUs (Intel Xeon), summing to 8.4 min.", "r²SCAN single point with band energies (50 atoms, 8 k-points, bands at 1 k-point): 23 s on 4 vCPUs (Intel Xeon).", "HSE06 single point with band energies (50 atoms, 8 k-points, bands at 2 k-points): 52 s on 32 vCPUs (Intel Xeon).", "HSE06 single point (100 atoms, 4 k-points, cell with vacuum): 3.6 min on 16 vCPUs (Intel Xeon).", "Together these used 24 vCPU-hours.", "These runs were for 3 cuts of its faces together."]}}